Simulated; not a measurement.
{"formula": "BaAgSbSe3", "space_group": "P2_1/m", "property": "effective masses", "method": {"name": "r²SCAN+rVV10 without spin–orbit coupling or phonons, as the bare bands' conductivity masses, averaged over each edge's carriers at 300 K", "program": "The DFT code and BoltzTraP2 26.3.1", "known_error": "In our tests against HSE06 with spin–orbit coupling, r²SCAN's mean masses were 8% off for the electrons of 12 semiconductors and 13% off for the holes of nine, which were mostly too light."}, "notes": ["A carrier's mass is the harmonic mean over directions.", "The distance to the next band is the least at one k-point, among the states within 0.1 eV of the edge.", "Spin–orbit coupling on its heavy atoms can change the masses markedly.", "Coordinates of k are in the reciprocal axes of the conventional cell.", "The remaining notes are on the crystal's structure and ground state.", "r²SCAN+rVV10 puts Cu's and Ag's filled d levels too high, so such a compound's gap is typically 0.6 to 1.1 eV too narrow, and can close."], "caution": "The crystal's structure or ground state is in some doubt; see the notes after the results.", "structure": {"cell": {"a": 8.476, "b": 4.279, "c": 9.525, "beta": 106.27}, "sites": [["Ag", "2e", 0.0849, 0.25, 0.0901], ["Ba", "2e", 0.2125, 0.25, 0.7607], ["Sb", "2e", 0.6812, 0.25, 0.6463], ["Se", "2e", 0.0992, 0.25, 0.3807], ["Se", "2e", 0.5499, 0.25, 0.3465], ["Se", "2e", 0.7446, 0.25, 0.9718]], "relaxed_in": "r²SCAN+rVV10", "starting_structure": "a calculated one from the Alexandria database"}, "values": {"electron_mass_mₑ": 0.32, "electron_masses_by_direction_mₑ": {"along b": 0.14, "at 6° from a": 0.42, "at 6° from the normal to the ab plane": 8.0}, "electron_density_of_states_mass_mₑ": 0.73, "effective_density_of_conduction_states_at_300_K_per_cm3": 1.5e+19, "conduction_bottom_at": "zone-boundary point k = (0.5, 0, −0.5)", "distance_to_the_next_conduction_band_eV": 0.69, "hole_mass_mₑ": 1.3, "hole_masses_by_direction_mₑ": {"along b": 0.51, "at 2° from a": 3.3, "at 2° from the normal to the ab plane": 40}, "hole_density_of_states_mass_mₑ": 2.4, "effective_density_of_valence_states_at_300_K_per_cm3": 9.4e+19, "valence_top_at": "Γ", "distance_to_the_next_valence_band_eV": 0.09}, "ground_state": {"method": "r²SCAN+rVV10", "program": "dft", "energy_above_hull_meV_per_atom": 39, "magnetic_order": "none"}, "notes_on_the_results": {"notes": ["The remaining notes are on the crystal's structure and ground state.", "Another structure of this formula, one built by analogy with a form of BaAgSbS₃, in space group C2/c, lies 33 meV per atom below the crystal."]}, "run_times": {"this_property": ["r²SCAN+rVV10 single point with band energies, 6 runs (12 atoms, 72 k-points): from 17 s (bands at 50 k-points) to 26 s (bands at 320 k-points) on 16 vCPUs, summing to 2.0 min.", "BoltzTraP2, band interpolation and Boltzmann transport (12 atoms, 4 bands, 797 irreducible k-points): 23 s on 4 vCPUs (Intel Xeon).", "Together these used 34 vCPU-minutes."]}}